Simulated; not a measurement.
{"formula": "RbWCl6", "space_group": "C2/c", "property": "magnetic ordering temperature, exchange couplings and magnons", "method": {"name": "r²SCAN+U+rVV10 (U = 3 eV on W) fit to collinear orders' energies, with a classical Monte Carlo", "program": "The DFT code and UppASD 6.0.2", "known_error": "On oxides and fluorides with a U it was mostly too low, and came within a quarter of the measured ordering temperature for 7 of 9 in our first test but only 1 of 11 in a second, where it gave 0.1 to 2 times the measured one, and it was far too high for a ferromagnetic iodide."}, "notes": ["These values belong to the calculated collinear order, which may well not be the real one, and another order would have others.", "The couplings are from the energies of collinear orders, with the relaxed crystal held. 14 runs were made, in cells of up to 32 atoms. The k-meshes have 12 to 24 points.", "The model leaves out anisotropy, which can hold a collinear order against a small gain.", "The Curie–Weiss temperature is much rougher than an ordering temperature, and can have the wrong sign where couplings compete.", "A coupling's neighbours are the number of such pairs that an atom of its first site has, on average.", "With the same couplings, quantum spins S would have mean-field and Curie–Weiss temperatures (S + 1)/S times as large as these classical ones.", "With a U the couplings and magnons may still be too strong. Classical spins order too low, which can hide that in the temperature.", "The values leave out spin–orbit coupling.", "The remaining notes are on the crystal's structure and ground state.", "The magnetic orders were compared without spin–orbit coupling, which is strong on W, and can change which is lowest.", "r²SCAN+U+rVV10 can choose the wrong magnetic order, or give one to a crystal that really has none.", "A U can give moments to a compound with one d electron that really has none, as it does the metal SrVO₃, and VO₂, whose ions really pair."], "caution": "Some of these results are doubtful; see the notes after them.", "values": {"neel_temperature_K": null, "mean_field_temperature_K": null, "curie_weiss_temperature_K": -1.6, "model_keeps_the_order": false, "magnon_bandwidth_meV": null, "mean_spins_with_what_they_induce_μB": {"W": 1.0}, "chief_couplings": [{"pair": "W–W", "distance_Å": 6.17, "neighbours": 2, "spins": "parallel", "J_meV": 0.09}, {"pair": "W–W", "distance_Å": 6.6, "neighbours": 2, "spins": "parallel", "J_meV": -0.16}, {"pair": "W–W", "distance_Å": 6.6, "neighbours": 2, "spins": "parallel", "J_meV": 0.11}, {"pair": "W–W", "distance_Å": 6.72, "neighbours": 4, "spins": "opposed", "J_meV": -0.1}, {"pair": "W–W", "distance_Å": 7.46, "neighbours": 2, "spins": "opposed", "J_meV": -0.01}, {"pair": "W–W", "distance_Å": 9.15, "neighbours": 2, "spins": "opposed", "J_meV": -0.02}]}, "structure": {"cell": {"a": 11.672, "b": 6.167, "c": 11.938, "beta": 101.61}, "sites": [["Rb", "4e", 0, 0.0956, 0.25], ["W", "4c", 0.25, 0.25, 0], ["Cl", "8f", 0.0783, 0.4003, 0.8962], ["Cl", "8f", 0.1475, 0.0613, 0.535], ["Cl", "8f", 0.2126, 0.4101, 0.1678]], "relaxed_in": "r²SCAN+U+rVV10 (U = 3 eV on W)", "starting_structure": "a calculated one from the Materials Project"}, "ground_state": {"method": "r²SCAN+U+rVV10", "program": "dft", "energy_above_hull_meV_per_atom": 0, "magnetic_order": "antiferromagnetic", "kind_of_order_is_decided_in_this_method": false}, "notes_on_the_results": {"notes": ["They are fitted to E = −Σ J e·e over pairs of unit vectors, so a positive J favours parallel spins. There are 6 couplings, out to 9.1 Å, which take in those of longer bonds. The fit misses the energies by 0.00 meV per spin, where those energies span 0.53 meV per spin. One of the orders lies 0.06 meV per spin below the calculated order.", "All of one atom's couplings add up to: W +0.54 meV. In such a sum each counts as positive where it favours this order. In the model, parallel spins lie 0.47 meV per spin above this order, with the structure held.", "Cooled in UppASD, the model ends in another collinear order, 0.06 meV per spin below this order. That gain is 16.9% of the cooled state's energy. In that state the W–W pairs at 6.60 Å that are parallel in this order have a mean cosine of −1.00, and the W–W pairs at 9.15 Å that are opposed in this order have a mean cosine of +1.00.", "In a classical Monte Carlo (UppASD) the cooled state orders at 1.5 K, against 2.5 K in mean field. Since that state isn't the collinear order that was calculated, neither of its temperatures is given as a value.", "The remaining notes are on the crystal's structure and ground state.", "The magnetic order is undecided, since the lowest states are too close to rank with confidence.", "The gap depends on the order: in r²SCAN+U+rVV10 and on the same k-points, another state, with a net moment of 1.0 μB per formula unit, has a gap that is 0.16 eV narrower.", "The gap in r²SCAN+U+rVV10 may be too narrow, but a U on Mo or W can also open a gap in a crystal that is really a metal."]}, "run_times": {"this_property": ["r²SCAN+U+rVV10 single point, 13 runs (spin-polarised): from 8 s (32 atoms, 12 k-points) to 60 s (32 atoms, 16 k-points) on 16 vCPUs, summing to 6.4 min.", "r²SCAN+U+rVV10 single point (16 atoms, 24 k-points, spin-polarised): 39 s on 4 vCPUs (Intel Xeon).", "UppASD, classical Heisenberg Monte Carlo temperature scan with the model's ground state (2 spins and 14 couplings per cell, supercells of some thousands of spins): 21 s on 16 vCPUs (Intel Xeon).", "Together these used 1.8 vCPU-hours."]}}